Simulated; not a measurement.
{"material": "amorphous Hf₃₈La₃₁Zr₂₂Ta₉ oxide", "family": "amorphous high-κ oxides", "design": {"base": "Hf", "second": "La", "second_percent": 31, "third": "Zr", "third_percent": 22, "fourth": "Ta", "fourth_percent": 9, "nitrogen": 0}, "nominal_atomic_percent": {"Hf": 13.15, "La": 10.73, "O": 65.4, "Ta": 3.11, "Zr": 7.61}, "method": "One cell of this glass, which learned potentials quenched from the melt and DFT then relaxed. One cell's values scatter about the glass's. Springs kept the hot anions from pairing. So fast a quench leaves more disorder than a real glass has, and the composition may really crystallise or unmix. VASP then calculated the cells in r²SCAN+rVV10 at one k-point, without spin. A cell counts as relaxed if no force is over 0.15 eV/Å. A learned potential proposes how the ions follow a strain or a field, and directions in which it slides are pinned. That can leave one cell's modulus a fifth too high. The moduli are Voigt's averages, an upper bound. Neighbours are counted within 1.32 times the cation's usual distance to its three nearest anions, and their means are over the cations. The mean bond length averages each kind of bond's median. The formation energy is from the elements' crystals and molecules, whose runs had their own cutoff and k-meshes, with no correction. The electrons' responses are plain r²SCAN's. The spectrum is of independent electrons on a finer mesh, with the empty bands raised by HSE06's shift. Tauc's line is fitted where α is 30,000 to 200,000 per cm, and no gap is given where it ends well below the cells' lowest transitions. The index is at 633 nm, from ε∞ in a finite field, with that spectrum's dispersion.", "check_against_measurements": {"summary": "Against measurements on dense films and bulk glasses of oxides and oxynitrides, this method's mean error, and its root-mean-square error in a change, were: density 1% low and 5% (45 cases); Young's modulus 18% low and 21% (29 cases); index 1% high and 3% (34 cases); dielectric constant κ 3% low and 37% (76 cases); Tauc gap 13% low and 23% (31 cases, and 1 with no value). Over amorphous materials of all sorts, they were 1% high and 2% for 50 bond lengths, and 1% high and 13% for 53 coordination numbers. No formation energy or thermal conductivity was compared.", "properties": {"density": {"bar": "met", "least_change_taken_as_resolved": "12%"}, "Young's modulus": {"bar": "missed, with an error in a change of 21% (23% among films), against a bar of 11% and 64% for predicting no change", "least_change_taken_as_resolved": "26%"}, "refractive index": {"bar": "missed, with an error in a change of 4.1% among films, against a bar of 3.5% and 19% for predicting no change", "least_change_taken_as_resolved": "7%"}, "dielectric constant κ": {"bar": "missed, with an error in a change of 37% (45% among films), against a bar of 15% and 90% for predicting no change", "least_change_taken_as_resolved": "57%"}, "Tauc gap": {"bar": "missed, with an error in a change of 23%, against a bar of 9% and 39% for predicting no change", "least_change_taken_as_resolved": "26%"}, "mean bond length": {"bar": "missed, with an error in a change of 2.7% among films, against a bar of 2% and 22% for predicting no change", "least_change_taken_as_resolved": "4%"}, "mean coordination number": {"bar": "missed, with an error in a change of 13% (15% among films), against a bar of 10% and 69% for predicting no change", "least_change_taken_as_resolved": "17%"}}}, "known_limit": "In the comparison with measurements, five of nine films with much La or Zr had a calculated κ of 1.6 to 1.8 times the measured one, though two of LaLuO₃ had a third too little. So a rise in κ that comes from adding either may not be real.", "atoms_in_the_cell": {"Hf": 13, "La": 10, "O": 65, "Ta": 4, "Zr": 7}, "density_g_per_cm3": 7.213, "youngs_modulus_gpa": 97.173, "mean_coordination": 6.235, "mean_bond_length_angstrom": 2.215, "formation_energy_ev_per_atom": -3.64, "static_dielectric_constant": 20.607, "refractive_index": 2.059, "tauc_gap_ev": 5.155, "bulk_modulus_gpa": 87.342, "shear_modulus_gpa": 36.96, "electronic_dielectric_constant": 4.109, "hse06_gap_between_levels_at_gamma_ev": 5.006, "failures": [], "structure_from_the_learned_potential": {"cubic_cell_side_angstrom": 11.251, "positions_angstrom": {"Hf": [[2.205, 0.528, 3.035], [7.656, 10.079, 0.695], [4.246, 2.581, 1.143], [8.338, 8.789, 8.992], [2.956, 3.24, 4.497], [1.93, 9.46, 5.772], [9.78, 6.804, 0.094], [7.659, 6.851, 3.052], [6.208, 1.009, 3.247], [4.816, 9.096, 4.175], [8.364, 3.624, 4.881], [10.598, 1.158, 4.877], [1.649, 4.963, 10.656]], "La": [[10.627, 3.488, 7.518], [9.822, 9.467, 3.488], [1.901, 7.624, 2.246], [11.246, 6.435, 5.113], [7.39, 0.458, 6.484], [4.797, 8.723, 8.284], [11.026, 4.042, 2.352], [1.366, 1.533, 10.363], [7.093, 5.643, 8.294], [3.306, 4.384, 7.793]], "O": [[9.197, 8.885, 10.906], [6.979, 7.991, 7.79], [4.996, 5.795, 6.642], [11.168, 2.005, 0.823], [5.621, 10.649, 1.39], [6.804, 9.428, 10.209], [3.368, 7.359, 4.077], [2.532, 3.338, 0.239], [7.822, 8.678, 2.165], [9.153, 10.991, 5.06], [3.003, 0.726, 1.062], [3.283, 1.739, 8.605], [4.966, 4.411, 0.656], [9.602, 2.235, 3.369], [10.209, 4.411, 4.675], [7.118, 4.203, 10.362], [0.983, 5.722, 3.15], [1.689, 9.769, 0.857], [2.695, 5.039, 5.572], [8.771, 10.704, 8.203], [6.692, 1.887, 8.647], [9.168, 7.325, 4.24], [1.675, 2.535, 3.134], [6.337, 6.398, 1.416], [0.937, 2.367, 5.74], [3.57, 2.517, 6.203], [7.851, 0.211, 2.405], [9.304, 2.103, 6.161], [0.775, 8.646, 4.276], [4.004, 9.039, 5.922], [5.901, 7.279, 4.232], [5.987, 10.636, 4.501], [6.939, 2.06, 4.727], [8.072, 4.494, 6.602], [2.6, 0.114, 4.991], [0.102, 10.642, 9.945], [8.144, 0.697, 11.054], [8.558, 3.043, 0.809], [4.105, 8.31, 0.829], [1.367, 3.686, 9.063], [0.457, 1.298, 8.147], [10.812, 8.019, 1.545], [1.557, 7.737, 6.741], [8.82, 5.843, 1.541], [4.437, 4.5, 3.776], [11.071, 5.226, 0.06], [2.2, 10.362, 7.616], [10.946, 5.79, 7.473], [5.246, 1.734, 10.933], [9.967, 10.557, 1.232], [7.44, 4.773, 3.435], [4.037, 10.428, 10.149], [3.44, 9.944, 2.877], [8.766, 6.754, 9.584], [2.769, 6.071, 0.638], [0.303, 10.888, 6.081], [9.354, 2.702, 9.291], [2.227, 6.143, 9.086], [4.099, 1.752, 3.21], [5.104, 6.507, 9.539], [0.262, 0.168, 3.297], [6.183, 2.624, 1.996], [5.529, 10.807, 7.75], [0.29, 7.797, 10.396], [10.382, 8.693, 8.072]], "Ta": [[4.387, 5.992, 4.869], [11.194, 9.468, 0.181], [3.915, 10.177, 0.772], [7.806, 2.416, 10.154]], "Zr": [[9.437, 1.325, 1.51], [0.59, 7.239, 8.381], [7.01, 4.368, 1.329], [2.139, 1.057, 6.87], [4.729, 6.4, 0.209], [10.749, 10.707, 7.97], [4.945, 0.838, 9.166]]}}, "structure_relaxed_by_dft": {"cubic_cell_side_angstrom": 11.206, "positions_angstrom": {"Hf": [[2.169, 0.555, 2.983], [7.604, 10.039, 0.747], [4.232, 2.588, 1.135], [8.216, 8.775, 8.991], [2.894, 3.221, 4.511], [2.011, 9.462, 5.649], [9.721, 6.781, 0.104], [7.663, 6.792, 3.076], [6.138, 0.991, 3.234], [4.867, 8.999, 3.976], [8.331, 3.576, 4.879], [10.63, 1.169, 4.905], [1.643, 4.963, 10.585]], "La": [[10.587, 3.499, 7.494], [9.77, 9.44, 3.517], [1.87, 7.586, 2.17], [0.054, 6.402, 5.087], [7.312, 0.428, 6.442], [4.638, 8.654, 8.102], [10.933, 4.042, 2.326], [1.34, 1.528, 10.312], [7.043, 5.637, 8.254], [3.34, 4.397, 7.779]], "O": [[9.114, 8.846, 10.896], [6.89, 7.968, 7.768], [4.968, 5.814, 6.623], [11.133, 1.95, 0.854], [5.577, 10.658, 1.45], [6.721, 9.402, 10.244], [3.404, 7.291, 3.908], [2.524, 3.353, 0.223], [7.736, 8.65, 2.24], [9.277, 10.859, 5.306], [2.992, 0.744, 1.025], [3.281, 1.716, 8.622], [4.948, 4.433, 0.743], [9.558, 2.21, 3.419], [10.17, 4.401, 4.677], [7.064, 4.167, 10.319], [1.02, 5.667, 3.114], [1.686, 9.75, 0.775], [2.656, 5.043, 5.549], [8.592, 10.688, 8.239], [6.668, 1.845, 8.589], [9.176, 7.293, 4.248], [1.617, 2.539, 3.122], [6.399, 6.386, 1.38], [0.962, 2.392, 5.723], [3.587, 2.53, 6.21], [7.843, 0.19, 2.484], [9.289, 2.084, 6.15], [0.802, 8.613, 4.221], [4.047, 8.93, 5.726], [5.916, 7.183, 4.196], [5.967, 10.554, 4.463], [6.893, 2.038, 4.713], [8.032, 4.442, 6.604], [2.607, 0.206, 4.923], [11.203, 10.595, 9.837], [8.068, 0.696, 11.068], [8.561, 3.046, 0.812], [4.168, 8.276, 0.965], [1.352, 3.681, 9.005], [0.467, 1.259, 8.102], [10.746, 8.01, 1.538], [1.573, 7.822, 6.735], [8.843, 5.79, 1.585], [4.435, 4.424, 3.792], [11.035, 5.227, 0.066], [2.55, 10.325, 7.49], [10.89, 5.81, 7.433], [5.239, 1.762, 10.861], [9.89, 10.515, 1.239], [7.413, 4.719, 3.431], [4.006, 10.319, 10.105], [3.366, 9.924, 2.865], [8.695, 6.733, 9.563], [2.776, 6.102, 0.558], [0.458, 10.851, 6.114], [9.329, 2.649, 9.266], [2.185, 6.155, 9.005], [4.054, 1.753, 3.171], [5.019, 6.427, 9.469], [0.219, 0.157, 3.296], [6.18, 2.573, 1.958], [5.523, 10.714, 7.704], [0.247, 7.789, 10.342], [10.254, 8.705, 8.02]], "Ta": [[4.363, 5.954, 4.826], [11.107, 9.464, 0.152], [3.878, 10.134, 0.774], [7.755, 2.38, 10.108]], "Zr": [[9.38, 1.318, 1.554], [0.561, 7.273, 8.332], [7.005, 4.34, 1.337], [2.191, 1.034, 6.88], [4.753, 6.401, 0.21], [10.542, 10.708, 7.859], [4.934, 0.771, 9.138]]}}, "run_times": ["melt and quench on the learned potential PET-MAD-S 1.6 (with VASP's single points, to correct its pressure), 6 runs (98 to 104 atoms): 8,244 to 11,027 s each on 4 vCPUs (AMD EPYC).", "r²SCAN+rVV10 relaxation in VASP, 6 runs (98 to 104 atoms): 496 to 4,114 s each on 16 vCPUs (AMD EPYC).", "r²SCAN response to a field in VASP, 4 runs (98 to 101 atoms): 1,655 to 4,829 s each on 16 vCPUs (AMD EPYC, Intel Xeon).", "r²SCAN+rVV10 force constants in VASP, 4 runs (98 to 101 atoms): 764 to 1,169 s each on 16 vCPUs (AMD EPYC, Intel Xeon).", "r²SCAN+rVV10 elastic constants in VASP, 6 runs (98 to 104 atoms): 1,792 to 3,880 s each on 16 vCPUs (AMD EPYC).", "HSE06 levels in VASP, 4 runs (98 to 101 atoms): 226 to 486 s each on 16 vCPUs (AMD EPYC, Intel Xeon).", "r²SCAN optical spectrum in VASP, 4 runs (98 to 101 atoms): 1,035 to 1,663 s each on 16 vCPUs (AMD EPYC)."]}